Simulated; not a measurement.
{"formula": "EuZnSbF", "space_group": "P4/nmm", "property": "altermagnetism and spin splitting", "method": {"name": "r²SCAN", "program": "dft", "known_error": "Its classing of a given order agreed with a second analysis for all 137 antiferromagnets in our tests, so it is as sure as the calculated order and structure."}, "notes": ["These values belong to the calculated collinear order, which may well not be the real one, and another order would have others.", "In the calculated order, spins are opposed in half of the Eu–Eu pairs at 4.04 Å and in all at 4.27 Å. The real crystal's pattern can be another.", "The values leave out spin–orbit coupling.", "The remaining notes are on the crystal's structure and ground state.", "r²SCAN can make the volume of a compound of divalent Eu 5% too small.", "r²SCAN puts europium's filled 4f states too high, so the real gap may be much wider than r²SCAN's.", "r²SCAN can choose the wrong magnetic order, or give one to a crystal that really has none."], "caution": "The crystal's structure or ground state is in some doubt; see the notes after the results.", "values": {"is_altermagnet": false, "largest_spin_moment_within_a_sphere_μB": 6.75}, "structure": {"origin_choice": 2, "cell": {"a": 4.271, "c": 9.325}, "sites": [["Eu", "2c", 0.25, 0.25, 0.3564], ["Zn", "2a", 0.75, 0.25, 0], ["Sb", "2c", 0.25, 0.25, 0.8188], ["F", "2b", 0.75, 0.25, 0.5]], "relaxed_in": "r²SCAN", "starting_structure": "a calculated one from the Open Quantum Materials Database"}, "ground_state": {"method": "r²SCAN", "program": "dft", "energy_above_hull_meV_per_atom": 0, "magnetic_order": "antiferromagnetic", "kind_of_order_is_decided_in_this_method": false}, "notes_on_the_results": {"notes": ["It isn't an altermagnet, since a translation takes one spin's atoms to the other's, which makes the two spins' bands the same at every k-point. None of the orders that were searched is one.", "The remaining notes are on the crystal's structure and ground state.", "Going by its formulas, the lowest mixture of competing phases holds more trivalent Eu than the crystal does. r²SCAN binds that ion too weakly, and so puts the crystal too low against that mixture.", "The magnetic order is undecided, since the lowest states are too close to rank with confidence."]}}